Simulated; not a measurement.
{"formula": "La2ScVS6", "space_group": "P2_1/c", "property": "effective masses", "method": {"name": "r²SCAN without spin–orbit coupling or phonons, as the bare bands' conductivity masses, averaged over each edge's carriers at 300 K", "program": "The DFT code and BoltzTraP2 26.3.1", "known_error": "We have no test on magnets, whose masses depend strongly on the functional."}, "notes": ["A carrier's mass is the harmonic mean over directions.", "The distance to the next band is the least at one k-point, among the states within 0.1 eV of the edge.", "A density-of-states mass is that of one band with both spins which would hold as many carriers.", "The moments are held in their order, which a real crystal may have lost at 300 K. Another order, even of nearly the same energy, can halve or double a heavy mass.", "Coordinates of k are in the reciprocal axes of the conventional cell.", "The remaining notes are on the crystal's structure and ground state.", "r²SCAN can choose the wrong magnetic order, or give one to a crystal that really has none."], "caution": "Some of these results are doubtful; see the notes after them.", "values": {"electron_mass_mₑ": 1.0, "electron_masses_by_direction_mₑ": {"along b": 0.79, "at 3° from the normal to the ab plane": 0.89, "at 3° from a": 1.9}, "electron_density_of_states_mass_mₑ": 0.61, "effective_density_of_conduction_states_at_300_K_per_cm3": 1.2e+19, "conduction_bottom_at": "Γ", "distance_to_the_next_conduction_band_of_its_spin_eV": 0.38, "distance_to_the_conduction_bottom_of_the_other_spin_eV": 0.9, "hole_mass_mₑ": 2.1, "hole_masses_by_direction_mₑ": {"at 9° from the normal to the bc plane": 1.4, "along b": 2.7, "at 9° from c": 2.9}, "hole_density_of_states_mass_mₑ": 1.3, "effective_density_of_valence_states_at_300_K_per_cm3": 3.8e+19, "valence_top_at": "zone-boundary point k = (0.5, 0, 0)", "distance_to_the_next_valence_band_of_its_spin_eV": 0.13, "distance_to_the_valence_top_of_the_other_spin_eV": 0.54}, "structure": {"cell": {"a": 6.491, "b": 7.108, "c": 11.44, "beta": 124.08}, "sites": [["La", "4e", 0.2832, 0.092, 0.7505], ["Sc", "2a", 0, 0, 0], ["V", "2d", 0.5, 0, 0.5], ["S", "4e", 0.1508, 0.0235, 0.2568], ["S", "4e", 0.242, 0.6866, 0.0525], ["S", "4e", 0.3746, 0.1957, 0.0526]], "relaxed_in": "r²SCAN", "starting_structure": "a calculated one from the Alexandria database"}, "ground_state": {"method": "r²SCAN", "program": "dft", "energy_above_hull_meV_per_atom": 14, "magnetic_order": "ferromagnetic"}, "notes_on_the_results": {"notes": ["HSE06 puts the valence top at Γ, so the holes' masses may differ from these.", "The gap of these bands, 0.19 eV, is well under HSE06's, 1.60, but HSE06 can overstate the gaps of such compounds, so either may be the nearer.", "The real crystal may be a metal, without these band edges.", "The remaining notes are on the crystal's structure and ground state.", "The gap depends on the magnetic order: on the k-points of the final runs in r²SCAN, an order with opposed spins at +1.4 meV per V has a gap about 0.3 eV wider than the given order's.", "Calculated moments can open a gap as narrow as this crystal's in one that is really a metal, as r²SCAN's do in TaSe₂, though a real gap may also be wider."]}, "run_times": {"this_property": ["r²SCAN single point with band energies, 5 runs (20 atoms, 96 k-points, spin-polarised): from 60 s (bands at 40 k-points) to 1.8 min (bands at 276 k-points) on 16 vCPUs (AMD EPYC), summing to 7.7 min.", "BoltzTraP2, band interpolation and Boltzmann transport (20 atoms, 6 bands, 534 irreducible k-points): 4 s on 4 vCPUs (AMD EPYC).", "Together these used 2.1 vCPU-hours."]}}